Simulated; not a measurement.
{"film": "amorphous In–Zn oxide (In:Zn = 2:1)", "defect": "an oxygen vacancy", "method": "Plane-wave PAW DFT in VASP 6.6.1, with the potentials In_d, Ga_d_GW, Zn, O and H, at 450 eV, in a periodic amorphous cell of about 72 metal atoms, made self-consistent at the one k-point (¼, ¼, ¼). Each run begins with a rough one in PBEsol, which in a charged cell gives a BRMIX warning, as it starts from neutral atoms. Every run is a single point at a structure that r²SCAN relaxed in our DFT code, in a cell that a learned potential had quenched. A defect's structure is a minimum from a search about one site. It needn't be the lowest there, nor its charge the stable one. The cell has one defect for about 100 O, and a uniform background cancels any charge. Its O are matched to the perfect film's by the least movement, which also names any vacant site, and a distance from the defect is from the nearest of that site and its H. The O K edge is the absorption of X-rays by one O's 1s electron, in the dipole approximation, as the mean of three polarisations. The cell is made self-consistent, without spin, with a whole 1s electron or half of one taken from that O and from the cell, in the meta-GGA r²SCAN or LAK. With that density held, the empty levels are found at four special k-points. A line's energy is its level, plus the cost in total energy of the whole hole in the same functional, plus one constant for each method, which puts crystalline ZnO's highest peak at 537.6 eV, the median of seven published spectra, which span 1.1 eV. Lines are Gaussians, 1 eV wide at half height, and there are no vibrations or excitations of a second electron. Everything is for 528 to 548 eV. The edge is where the cross-section first reaches 0.25 Mb, the mean energy is weighted by it, and a peak is a maximum that stands out by 3% of the highest. An initial-state shift is the depth of r²SCAN's 1s level with no hole, less the mean in the perfect cell. For that, the levels of the half of the atoms that lie furthest from the defect are aligned with the perfect cell's. The O is the hydroxyl's, or at a vacancy the one within 4 Å whose level the vacancy changes most, up or down. It's compared with the O at the same site of the perfect film. A film's spectrum would be the mean over all its O. In, Ga and Zn count as bonded to O within 2.65, 2.35 and 2.5 Å, and to H within 2.45, 2.2 and 2.25, and H to O within 1.3.", "film's_making": "The film is modelled by 8 cubic, periodic and stoichiometric cells of 168 atoms, with no surface and no hydrogen of their own. A learned potential cooled each from a melt, at 30 K/ps from 1,900 to 700 K, at no pressure. Most compositions were cooled more slowly, but those like this one then tend to crystallise. r²SCAN relaxed the cells to zero pressure, though a cube keeps a shear stress of about 1 GPa, and aged them: it put a vacancy (neutral, and +2) or a proton at each O, or a hydride beside each metal atom, relaxed, undid that and relaxed again, and kept any form that was over 0.04 eV lower with no O–O or metal–metal bond. A wider search can still find lower ones. A sputtered or ALD film isn't made so, and its structure may differ.", "known_errors": "At three sites in r²SCAN with a whole hole, a 3×3×3 mesh in place of the four k-points changed the cross-section by 1% on average, and moved the edge and peaks by at most 0.1 eV, though a faint peak can come or go. No larger cell was tried, and no second code has repeated a spectrum.", "lab_check": "Six measured peaks of crystalline β-Ga₂O₃, In₂O₃ and Mg(OH)₂ were compared with our nearest ones. On the scale that we had fixed beforehand, from the highest peaks of ZnO and MgO, r²SCAN's with a whole hole were 1.0 eV off on average, or 30% of the peaks' spacing, which misses our bar of 15%. That matched different peaks of MgO, so after seeing the spectra we set the scale here on ZnO alone. On it the miss is 0.5 eV (15%) with a whole hole in either functional, which is no fresh test. Half a hole does as well on the oxides, but gives no separate first peak in the hydroxide. The heights weren't checked, and we found no measured spectrum of a film like these or of a defect.", "series": "O K edges: oxygen vacancies in amorphous In–Zn oxide (In:Zn = 2:1)", "cell": {"name": "cell 2, site 166", "atoms_with_no_defect": "In48 Zn24 O96", "side_Å": 13.0, "film's_density_g/cm³": 6.48}, "charge": "0", "metals_about_the_vacant_site_in_the_perfect_film": "In3Zn", "atoms_within_4_Å_of_the_defect_or_described_below,_by_their_numbers_in_this_cell,_xyz_in_Å": "the vacant site: 0.00 0.00 0.00; In 11: 1.49 0.78 -0.02; Zn 65: -0.80 1.15 -1.15; In 29: -0.35 -0.55 2.05; O 112: -1.24 -0.56 -2.04; O 91: -0.50 -2.36 0.99; O 101: 1.26 0.78 2.26; O 116: 2.50 -1.02 0.36; O 161: -2.31 0.13 1.76; In 35: -1.41 -2.48 -0.92; O 105: -1.93 2.53 -0.25; O 95: 1.32 2.98 0.39; O 140: 0.55 -2.87 -1.55; In 12: 1.56 -2.92 0.38; O 123: 2.73 1.55 -1.51; O 149: -0.25 2.84 -2.26", "about_this_form": ["In r²SCAN this form's highest filled level lies over the conduction edge or within 0.3 eV of it, so in a larger cell the band may take its electrons."], "O": "atom 112", "is": "the most changed O within 4 Å", "neighbours_(and_how_many_O_each_metal_has)": "Zn at 1.98 Å (3 O), Zn at 2.09 Å (5 O), In at 2.20 Å (6 O), In at 2.23 Å (5 O)", "from_the_defect_Å": 2.45, "in_the_perfect_film": "Zn at 2.07 Å (4 O), Zn at 2.07 Å (4 O), In at 2.10 Å (5 O), In at 2.11 Å (6 O)", "moved_from_there_Å": 0.41, "initial-state_shift_in_r²SCAN_eV": 0.13, "of_which_the_change_from_the_perfect_film_eV": 0.32, "absorption_in_the_perfect_film": {"cross-section_in_Mb_at_every_0.5_eV_from_528_eV": {"r²SCAN, whole hole": "0.00 0.00 0.00 0.00 0.02 0.07 0.18 0.34 0.51 0.68 0.76 0.72 0.67 0.67 0.67 0.60 0.56 0.63 0.71 0.71 0.67 0.71 0.75 0.74 0.69 0.63 0.56 0.52 0.48 0.44 0.41 0.44 0.46 0.47 0.44 0.38 0.35 0.36 0.35 0.34 0.34", "r²SCAN, half a hole": "0.00 0.00 0.00 0.02 0.05 0.13 0.24 0.36 0.51 0.70 0.80 0.76 0.75 0.81 0.76 0.64 0.61 0.69 0.77 0.76 0.76 0.81 0.86 0.89 0.88 0.78 0.71 0.68 0.61 0.55 0.54 0.56 0.59 0.57 0.49 0.44 0.44 0.42 0.41 0.39 0.38", "LAK, whole hole": "0.00 0.00 0.00 0.01 0.03 0.08 0.20 0.36 0.52 0.68 0.74 0.70 0.65 0.66 0.66 0.58 0.55 0.62 0.69 0.66 0.63 0.68 0.70 0.67 0.64 0.60 0.54 0.51 0.48 0.44 0.42 0.44 0.46 0.47 0.44 0.38 0.35 0.34 0.34 0.34 0.33"}, "peaks_in_eV_(and_Mb)": {"r²SCAN, whole hole": "533.0 (0.76), 537.2 (0.72), 539.1 (0.75), 544.4 (0.47)", "r²SCAN, half a hole": "533.0 (0.81), 534.6 (0.81), 539.7 (0.89), 544.1 (0.59)", "LAK, whole hole": "533.0 (0.74), 534.8 (0.67), 537.1 (0.69), 539.0 (0.70), 544.4 (0.47)"}, "edge_eV": {"r²SCAN, whole hole": 531.23, "r²SCAN, half a hole": 531.06, "LAK, whole hole": 531.17}, "mean_energy_eV": {"r²SCAN, whole hole": 538.7, "r²SCAN, half a hole": 538.86, "LAK, whole hole": 538.68}}, "absorption_with_the_defect": {"cross-section_in_Mb_at_every_0.5_eV_from_528_eV": {"r²SCAN, whole hole": "0.00 0.00 0.00 0.02 0.08 0.18 0.26 0.34 0.49 0.70 0.79 0.70 0.75 0.85 0.80 0.61 0.51 0.60 0.74 0.82 0.83 0.73 0.63 0.56 0.49 0.48 0.47 0.43 0.37 0.35 0.34 0.32 0.31 0.33 0.36 0.38 0.37 0.37 0.37 0.38 0.39", "r²SCAN, half a hole": "0.00 0.01 0.06 0.14 0.19 0.23 0.28 0.37 0.52 0.74 0.83 0.86 0.94 0.96 0.84 0.65 0.63 0.71 0.82 0.96 0.99 0.89 0.79 0.71 0.67 0.63 0.57 0.50 0.47 0.45 0.41 0.38 0.37 0.39 0.41 0.43 0.44 0.42 0.42 0.42 0.41", "LAK, whole hole": "0.00 0.00 0.00 0.02 0.09 0.19 0.27 0.35 0.52 0.72 0.76 0.68 0.75 0.83 0.76 0.57 0.49 0.59 0.73 0.81 0.78 0.67 0.60 0.53 0.47 0.46 0.45 0.42 0.37 0.35 0.34 0.32 0.31 0.34 0.37 0.37 0.37 0.37 0.36 0.38 0.37"}, "peaks_in_eV_(and_Mb)": {"r²SCAN, whole hole": "532.9 (0.79), 534.6 (0.85), 537.8 (0.84)", "r²SCAN, half a hole": "534.4 (0.97), 537.8 (1.00)", "LAK, whole hole": "532.8 (0.77), 534.5 (0.83), 537.6 (0.81)"}, "edge_eV": {"r²SCAN, whole hole": 530.91, "r²SCAN, half a hole": 530.69, "LAK, whole hole": 530.84}, "mean_energy_eV": {"r²SCAN, whole hole": 538.27, "r²SCAN, half a hole": 538.23, "LAK, whole hole": 538.24}}, "change_from_the_perfect_film_eV": {"edge": {"r²SCAN, whole hole": -0.31, "r²SCAN, half a hole": -0.37, "LAK, whole hole": -0.33}, "mean energy": {"r²SCAN, whole hole": -0.43, "r²SCAN, half a hole": -0.62, "LAK, whole hole": -0.43}}, "run_times": ["r²SCAN ground state, with core levels and field gradients, in VASP, 2 runs (167 to 168 atoms): 530 to 731 s each on 16 vCPUs (AMD EPYC, Intel Xeon).", "r²SCAN single point with a core hole, and its absorption at that density, in VASP, 2 runs (167 to 168 atoms): 1,761 to 2,960 s each on 16 vCPUs (AMD EPYC).", "r²SCAN single point with half a core hole, and its absorption at that density, in VASP, 2 runs (167 to 168 atoms): 1,644 to 2,250 s each on 16 vCPUs (AMD EPYC, Intel Xeon).", "LAK single point with a core hole, and its absorption at that density, in VASP, 2 runs (167 to 168 atoms): 1,844 to 2,802 s each on 16 vCPUs (AMD EPYC, Intel Xeon).", "LAK ground state, with core levels and field gradients, in VASP, 2 runs (167 to 168 atoms): 546 to 865 s each on 16 vCPUs (AMD EPYC)."]}